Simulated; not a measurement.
{"film": "amorphous In–Si oxide (In:Si = 5:1)", "defect": "one added H", "series": "Added H atoms in amorphous In–Si oxide (In:Si = 5:1), from site to site", "method": "Plane-wave PAW DFT in our DFT code, at the one k-point (¼, ¼, ¼) and at the film's own fixed lattice. r²SCAN found the structures, with the middle of a smooth cutoff at 330 eV in the searches and then at 540 eV. HSE06, DD-PBE0 and HISS are single points at those structures, at 510 eV. DD-PBE0 has 1/ε∞ = 0.274 of exact exchange, by the film's calculated ε∞, and HISS is a double range-separated hybrid. An even number of electrons was relaxed without spin, and then tested for a lower magnetic state in r²SCAN, but in the hybrids only at saddles with a narrow gap. \"HSE06, relaxed\" is no single point, but has each structure converged again in HSE06. At each charge DFT relaxed starting structures about the site, and for a full shell that stayed there a learned potential proposed more. The lowest form at the site was taken, which needn't be the lowest in the cell. Where hops were searched, it then settled, step by step, into any lower minimum that it reaches with its electrons kept, either over less than 0.2 eV or, if that minimum is no hop away, by a way no higher than its lowest hop. Values are for the settled form unless they say otherwise. H was searched throughout one sphere, of radius 3.5 Å about an O, so its forms lie at different places. At +1 it's a hydroxyl. At −1 it was searched as H⁻ on metal, and separately as a hydroxyl beside two electrons that metals trap within 4.2 Å of the H, and a level takes the lower of those in each method unless it says otherwise. That second search mostly began by drawing two metals together as the O between them made way, or by making room for a lone pair on any Sn, Sb or Ge. It had no learned potential, hops or settling, so how fast its form arises is unknown, and charge 0 wasn't started from it. A formation energy has the Fermi level at the conduction edge, counts O from ½O₂ and H from ½H₂ at rest, and has Kumagai and Oba's correction for a charge's images. A level (q/q′) is the Fermi level at which those charges tie. Levels are counted from the same method's conduction edge in the perfect cell, with its atoms at rest, so a negative one is in the gap and a positive one in the band. That edge is at Γ, from a 2×2×2 mesh. Electrons that spread over more than a quarter of the atoms are the band's, and give no value. Atoms' shares and charges, lengths and harmonic wavenumbers are r²SCAN's. A free energy adds the ideal gas and three modes for each atom that comes or goes, and no other change in the film's vibrations or edges. To see whether the glass itself had relaxed, each full shell's form was undone, with any missing O put back in the best of up to 25 holes. A form one hop away wasn't, and may include such a gain. It's the end of one of the lowest few hops, and others may end lower. A metal counts as bonded to O and to H within 2.65 and 2.45 Å for In and 2.15 and 1.95 Å for Si. A bond to O is broken or made if it passes that by 0.15 Å on both sides. Coordinates are in Å from the O, the vacant site, the H or the middle of two H.", "film's_making": "The film is modelled by 6 cubic and periodic cells of 155 atoms, with no surface and no hydrogen of their own. They're fully oxidised (In at +3, Si at +4), so no cation dopes them, and they have no carriers. A learned potential cooled each from a melt, at 30 K/ps from 1,900 to 700 K, at no pressure. Its cations began mixed at random, and cells so small can't show whether they would separate. r²SCAN relaxed the cells to zero pressure, though a cube keeps a shear stress, mostly of 1 to 2 GPa, and aged them: it put a vacancy (neutral, and +2) or a proton at each O, or a hydride beside each metal atom, relaxed, undid that and relaxed again, and kept forms that were over 0.04 eV lower with no O–O or metal–metal bond. A wider search can still find lower ones. A sputtered or ALD film isn't made so, and its structure may differ.", "known_errors": "A random sample of defects was repeated, across some tens of amorphous oxides of In or Sn with various other cations. At the same structures, 34 r²SCAN levels differed in VASP by 0.03 eV, and 70 formation energies by 0.05 (root mean squares; 2 and 4% of the gap). From each method's conduction edge, 136 levels lay on average 0.53 eV higher in r²SCAN than in the RPA with G₀W₀'s edge, and 0.38 higher in HSE06 (20 and 14% of G₀W₀'s gap). DD-PBE0's and HISS's differed from the RPA's by 2 and 4% of it (root mean squares), though their gaps are 19 and 23% wider. None of those was a one-electron level, or that of a hydroxyl's own search. At 16 sites in ten oxides with other cations than In, Ga and Zn, about 50% more starts were added to r²SCAN's search for a hydroxyl at −1. Fourteen kept their energy within 0.05 eV. One came out 0.09 eV higher, and one 0.74 lower, which lowers its level by about a third of r²SCAN's gap. The following tests are of the same methods in amorphous In–Ga–Zn oxides. At 34 sites r²SCAN's search was repeated with twice the effort and another seed. Of their 60 forms, 49 kept their energy within 0.05 eV. Seven came out lower, by up to 0.4 eV (about 30% of r²SCAN's gap), and four higher, by up to 0.75. Forms in five compositions were relaxed again in cells eight times as large, in r²SCAN at the lower cutoff and with no new search. Some bare vacancies then gave their electrons to the band, and fell by 0.4 to 1.5 eV (30% of r²SCAN's gap or more), so the small cell can hold forms that a film wouldn't. They were all three neutral ones whose filled level lay within 0.3 eV of the conduction edge, three of 13 from there to 0.7, and seven of nine at +1 within 0.6, but none of 13 deeper forms. With electrons kept at the defect, 39 levels moved by 0.05 eV (root mean square; 4% of that gap), and 81 formation energies by 0.06, but 20 others, in which more than five atoms move over 0.5 Å, by 0.18 (15%). Those tests were made before the hydroxyl was searched at −1. With about twice the starts its energy stayed within 0.05 eV at 17 of 24 sites, fell at six, by up to 0.3 eV (about 25% of r²SCAN's gap), and rose at one, by 0.4. A site then also starts from the whole cell's other minima, which lowered about one in eight, by a median of 0.3 eV and up to 1.2. Others may be missed by as much. In cells eight times as large, 20 forms with two electrons trapped beside one H were relaxed again too. Five of the nine whose filled level lay over r²SCAN's conduction edge or within 0.3 eV of it gave them to the band, but none of 11 deeper ones. With their electrons kept, their levels moved by 0.05 eV (root mean square; 3% of r²SCAN's gap). With the hydroxyl, 13 r²SCAN levels differed in VASP by 0.02 eV (2% of the gap), and 11 lay on average 0.57 eV over the RPA's, HSE06's 0.36 over, DD-PBE0's 0.04 under and HISS's 0.06 over (19, 12, 1 and 2% of G₀W₀'s gap). The correction for images puts its whole charge at the H, which by a model of two point charges lowers its level by about 0.02 eV.", "lab_check": "Nothing that this method gives for defects in this film has been checked against measurements. Against six measured amorphous oxides with Sn or Mg, HSE06's gaps were on average 31% too narrow, and HISS's and DD-PBE0's 12 and 15% off (root mean squares). What follows is of the same method in oxides of In, Ga and Zn alone. We found no measured thermodynamic level or formation energy of this defect in an amorphous film, so those and their trends with composition are unchecked. r²SCAN and HSE06 make H a shallow donor in crystalline ZnO, In₂O₃ and β-Ga₂O₃, as H or muonium is observed to be, while DD-PBE0 and HISS put its (+1/−1) level 0.3 eV under β-Ga₂O₃'s conduction edge. In dense amorphous InGaZnO₄ each method makes the lowest H⁺ stabler than the lowest H⁻ up to the conduction edge, in all eight cells, and in HSE06 no neutral atom was stable at any of 58 sites, as measured carriers and muons imply. A hydroxyl beside two trapped electrons, which was searched after that check, is stabler than the cell's lowest H⁺ at the edge in one of them in DD-PBE0 and HISS, and in none in r²SCAN or HSE06. With no bar set, H⁻'s filled level there (at the 50 or so sites where it stood out from the valence band) was on average 27% shallower in HSE06 than a measured state that grows with H but may be OH's, and 3 to 6% deeper in HISS and DD-PBE0. Five of hydrogen's harmonic wavenumbers in crystalline ZnO and In₂O₃ were 5.3% from measured ones in r²SCAN (root mean square, with the stretches' anharmonicity taken out), which just misses our bar of 5%. HSE06's gap of amorphous InGaZnO₄ is 21% under measured ones, and DD-PBE0's and HISS's are 8 to 9% over.", "cell": {"atoms": "In50 Si10 O95", "side_Å": 12.6, "film's_density_g/cm³": 6.14}, "site": "cell 1, site 111, an O that was chosen at random, apart from its cell's others", "cell's_gap_eV": {"r²SCAN": 1.48, "HSE06": 2.46, "DD-PBE0": 3.38, "HISS": 3.41, "HSE06, relaxed": 2.51}, "calculated_static_permittivity_in_the_correction": 13.7, "charges": [{"charge": "+1", "starting_structures": "57, of which 10 went to another place or bonding", "hydrogen_is": "a hydroxyl", "hydrogen": [{"nearest_O_Å": 0.988, "next_O_Å": 1.78, "between_those_O_Å": 2.76, "nearest_O's_metals": "In at 2.16 Å (6 O), In at 2.17 Å (6 O), In at 2.45 Å (6 O)", "Bader_charge_e": 0.61}], "from_the_chosen_site_Å": 3.1, "film's_change": {"furthest_move": "O by 0.61 Å", "move_over_0.5_Å": "1 O"}, "atoms_within_3.5_Å_xyz": "H 0.00 0.00 0.00; O 0.73 -0.07 -0.66; O -1.10 -0.06 1.40; In 0.62 -2.21 -0.96; O -1.75 0.73 -1.72; In 0.23 1.06 -2.45; In -0.80 1.94 1.68; Si -1.41 -1.58 1.78; O -0.39 -2.57 0.98; In 2.41 1.63 -0.14; O -1.72 -1.96 -1.50; O 1.06 2.74 1.11; O 2.85 0.22 1.43; Si -2.13 -0.72 -2.47; O 1.10 2.79 -1.56", "H's_wavenumbers_cm⁻¹": [3292, 1193, 813], "formation_energy_eV": {"r²SCAN": -1.22, "HSE06": -1.23, "DD-PBE0": -0.86, "HISS": -1.02, "HSE06, relaxed": -1.16}, "of_which_the_images'_correction_in_r²SCAN_eV": 0.1, "to_add_for_a_free_energy_eV": {"for its H, against 0.05 bar of H₂": {"100 °C": 0.45}}}, {"charge": "0", "searched_without": "any start from the hydroxyl beside trapped electrons, which with one electron may be a form too, and the lowest", "starting_structures": "2, of which 2 gave electrons to the conduction band", "no_form": "r²SCAN found none here, and the hybrids weren't tried."}, {"charge": "−1", "searched_as": "H⁻ on metal", "starting_structures": "45, of which 6 went to another place or bonding and 13 gave electrons to the conduction band", "hydrogen_is": "a hydroxyl", "hydrogen": [{"nearest_O_Å": 0.982, "next_O_Å": 2.57, "between_those_O_Å": 2.9, "nearest_O's_metals": "In at 2.10 Å (5 O), In at 2.11 Å (6 O)", "Bader_charge_e": 0.51}], "trapped_electrons": {"of_the_highest_filled_level": "In with 4 O has 18% (and gains 0.60 e)"}, "from_the_chosen_site_Å": 3.32, "film's_change": {"furthest_move": "O by 0.69 Å", "move_over_0.5_Å": "2 O and 2 In", "bonds_broken": "3 In–O", "bonds_made": "4 In–O"}, "atoms_within_3.5_Å_xyz": "H 0.00 0.00 0.00; O -0.81 0.47 -0.30; In 1.67 -0.69 1.55; O 0.40 -1.53 -2.02; In -1.51 -0.48 -2.05; In -1.95 1.42 1.18; O -2.24 -1.84 1.30; O 0.54 1.73 -2.83", "H's_wavenumbers_cm⁻¹": [3296, 902, 508], "trapped_electrons'_Kohn–Sham_level_eV": {"r²SCAN": 0.51, "HSE06": 0.33, "DD-PBE0": -0.33, "HISS": 0.24, "HSE06, relaxed": -0.13}, "formation_energy_eV": {"r²SCAN": 1.0, "HSE06": 0.95, "DD-PBE0": 0.66, "HISS": 0.9, "HSE06, relaxed": 0.87}, "of_which_the_images'_correction_in_r²SCAN_eV": 0.05, "to_add_for_a_free_energy_eV": {"for its H, against 0.05 bar of H₂": {"100 °C": 0.4}}}, {"charge": "−1", "searched_as": "a hydroxyl beside two trapped electrons", "starting_structures": "94, of which 14 went to another place or bonding, 63 gave electrons to the conduction band and 3 trapped their charge elsewhere in the film", "hydrogen_is": "a hydroxyl", "hydrogen": [{"nearest_O_Å": 0.981, "next_O_Å": 1.67, "between_those_O_Å": 2.53, "nearest_O's_metals": "In at 2.20 Å (6 O), In at 2.30 Å (7 O), In at 2.62 Å (7 O)", "Bader_charge_e": 0.58}], "trapped_electrons": {"of_the_highest_filled_level": "In with 4 O has 19% (and gains 0.60 e), In with 4 O has 10% (and gains 0.31 e)", "closest_of_those_metals": "In–In at 2.89 Å, against 3.39 in the perfect film"}, "from_the_chosen_site_Å": 3.38, "film's_change": {"furthest_move": "O by 2.28 Å", "move_over_0.5_Å": "3 O", "bonds_broken": "5 In–O", "bonds_made": "3 In–O"}, "atoms_within_3.5_Å_xyz": "H 0.00 0.00 0.00; O -0.64 0.15 -0.72; O 0.45 -1.03 1.23; In -1.35 -2.11 0.41; O -0.79 2.36 0.66; In 2.07 -1.60 0.09; In -2.43 0.89 0.54; In -0.30 2.16 -1.54; In 1.39 1.97 1.30; O 0.23 -3.10 -0.68; O 2.89 -0.38 -1.34; O -2.52 -0.99 1.76; O 0.85 -1.27 -2.91; O -3.05 -0.94 -0.87; O 0.67 1.21 3.15", "H's_wavenumbers_cm⁻¹": [3344, 976, 934], "trapped_electrons'_Kohn–Sham_level_eV": {"r²SCAN": 0.23, "HSE06": -0.14, "DD-PBE0": -0.9, "HISS": -0.48, "HSE06, relaxed": -0.48}, "formation_energy_eV": {"r²SCAN": 0.71, "HSE06": 0.45, "DD-PBE0": 0.08, "HISS": 0.15, "HSE06, relaxed": 0.39}, "of_which_the_images'_correction_in_r²SCAN_eV": 0.09, "to_add_for_a_free_energy_eV": {"for its H, against 0.05 bar of H₂": {"100 °C": 0.44}}, "relaxed_at_+1,_in_r²SCAN_at_the_lower_cutoff": {"over_the_form_given_at_+1_eV": 0.62, "film's_furthest_atom_from_its_first_place_Å": 2.33}}], "level_(+1/−1)_from_the_conduction_edge_eV": {"r²SCAN": 0.97, "HSE06": 0.84, "DD-PBE0": 0.47, "HISS": 0.59, "HSE06, relaxed": 0.78}, "that_level_with_each_form_at_−1_eV": {"searched as H⁻ on metal": {"r²SCAN": 1.11, "HSE06": 1.09, "DD-PBE0": 0.76, "HISS": 0.96, "HSE06, relaxed": 1.01}, "searched as a hydroxyl beside two trapped electrons": {"r²SCAN": 0.97, "HSE06": 0.84, "DD-PBE0": 0.47, "HISS": 0.59, "HSE06, relaxed": 0.78}}, "stable_charge_at_the_conduction_edge,_before_any_hop": {"r²SCAN": "+1", "HSE06": "+1", "DD-PBE0": "+1", "HISS": "+1", "HSE06, relaxed": "+1"}, "those_methods_agree_on_it": true, "notes": ["In the first form at −1, in r²SCAN, HSE06, HISS and relaxed HSE06, the highest filled level lies over the conduction edge or within 0.3 eV of it, so in a larger cell the band may take its electrons.", "In the first form at −1, it settled outside the places or the bonding that were searched, and the values are for where it went.", "In the first form at −1, r²SCAN's search found a way under 0.2 eV high on which it gives electrons to the conduction band.", "In the second form at −1, in r²SCAN and HSE06, the highest filled level lies over the conduction edge or within 0.3 eV of it, so in a larger cell the band may take its electrons.", "In the second form at −1, the film doesn't go back once the defect is undone, but in r²SCAN stays 1.26 eV over where it began."], "note_on_the_runs": "A run of rough relaxations has up to four, with the time of all and the steps of the longest.", "run_times": ["rough r²SCAN relaxations of a search, in our DFT code, 59 runs (155 to 156 atoms): 89 to 2,332 s each on 4 vCPUs (AMD EPYC, AMD EPYC 9755, Intel Xeon).", "relaxations with a learned potential, and not DFT, 2 runs (156 atoms): 9 s each on one shared H100.", "r²SCAN relaxation and single point, in our DFT code, 5 runs (155 to 156 atoms): 134 to 510 s each on 8 vCPUs (AMD EPYC, AMD EPYC 9755).", "single points in HSE06, DD-PBE0, HISS, with the search for lower states, in our DFT code, 4 runs (155 to 156 atoms): 36 to 38 s each on one H100.", "HSE06 relaxation and single point, in our DFT code, 4 runs (155 to 156 atoms): 21 to 34 s each on one H100.", "r²SCAN force constants by finite differences, in our DFT code, 3 runs (156 atoms): 357 to 422 s each on 8 vCPUs (AMD EPYC, AMD EPYC 9755).", "the molecule H₂ in each method, in our DFT code (2 atoms): 158 s on 8 vCPUs (AMD EPYC).", "single points in r²SCAN, HSE06, DD-PBE0, HISS, with the search for lower states, in our DFT code (155 atoms): 99 s on one H100.", "single points in HSE06, with the search for lower states, in our DFT code (155 atoms): 33 s on one H100."]}